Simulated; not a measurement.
{"material": "amorphous SiO₂/largely crystalline HfO₂ with an oxide layer of 50% Cs and 50% Sc", "family": "dipole layers between amorphous silica and largely crystalline hafnia", "design": {"dopant": "Cs", "codopant": "Sc", "share": 50}, "added_cations_1e14_per_cm2": {"Cs": 3.63, "Sc": 3.63}, "method": "Learned potentials made this structure. NEP89 quenched the two films, and PET-MAD relaxed them, and then, with every mass set to 25 u, melted the middle of the stack at 5000 K, held it at 3200 K for 4.5 ps, cooled it to 1400 K in 9 ps and then to 100 K, and relaxed it. r²SCAN at 500 eV (PAW, Γ point, dipole correction) then relaxed it for up to 12 steps, towards 0.12 eV/Å. Atoms tagged 0 stayed where the potentials put them, and those tagged 2 moved as one body. The undoped stacks' and crystalline oxides' values were calculated beforehand in the DFT code, with the same PAW files. A threshold shift is the vacuum step of a blank, which is the same stack with a layer of HfO₂, less this stack's.", "check_against_measurements": "This method missed its check: for six elements, differences between mean shifts were 0.32 V off, where 0.25 was allowed and predicting no change gives 0.44. That supports a large change's direction, and not its size. The other quantities are unchecked. No measured shift was compared for Cs. Measured with Sc alone, in other stacks: −0.05 V for a whole film of its oxide, with fixed charge taken out (Adachi et al., ECS Transactions 11(4), 157, 2007).", "limits": "There is no silicon channel, gate metal or fixed charge, and the layer was put at the interface by hand. The potentials have no explicit long-range electrostatics. PET-MAD's energies favour large dipoles more than r²SCAN's do, so it probably exaggerates differences between layers. The slab's free faces can set its gap. The melt's height is fixed by an assumed volume for each oxide, which the added thickness mostly repeats.", "note": "This is one small glass. Its step scatters from glass to glass by 0.6 to 1.2 V, depending on the layer, so only the mean of many is a prediction. A state's shares are as the DFT code divides it among the atoms, and another division would give other shares.", "zero_of_the_shifts": "The blank only adds HfO₂ to HfO₂, which should shift nothing, yet its vacuum step lies 0.26 ± 0.05 V from that of the stack with no layer, for an unknown cause. So the zero of these shifts is unsure by about that much, and those from the blank were mostly more negative than the measured ones.", "threshold_shift_of_all_cells_V": {"mean": -1.004, "standard_error": 0.094, "cells": 127, "mean_from_the_stack_with_no_layer": -0.738}, "r2SCAN": {"vacuum_step_hafnia_less_silica_eV": -2.77, "slab_gap_eV": 3.025, "highest_filled_state_shares": {"O": 0.92, "Si": 0.04, "Hf": 0.0, "Cs": 0.04, "Sc": 0.0}, "lowest_empty_state_shares": {"O": 0.4, "Si": 0.0, "Hf": 0.6, "Cs": 0.0, "Sc": 0.0}, "threshold_shift_V": 1.068, "largest_force_left_eV_per_angstrom": 0.119, "dopants": {"Cs": {"effective_coordination_number": 6.48, "oxygen_bond_angstrom": 3.1, "share_of_its_oxygens_on_Si": 0.68, "share_of_its_oxygens_on_Hf": 0.36}, "Sc": {"effective_coordination_number": 4.47, "oxygen_bond_angstrom": 2.046, "share_of_its_oxygens_on_Si": 0.62, "share_of_its_oxygens_on_Hf": 0.38}}, "Si_O_Si_bridges": 42, "oxygens_on_one_Si": 12, "O_O_bonds": 0}, "structure_from_the_learned_potentials": {"cell_angstrom": [10.5, 10.5, 29.0], "elements": "O O O O O Si Si Si Si O Si Si O O O O O O O O Si Si O O Si Si O O O O Si O O Si Si O O Si O O Si Si Si Si O Si O O O O O O Si Si O O O Si O O O O O Si O O O O O Si O O Hf O Hf Hf Hf Hf O O O O O O O O O O O Hf O O O O O O O O O O O O O O Hf Hf Hf O O O O O Hf Hf Hf O O O O O Hf Hf Hf Hf Hf Hf O Hf O Hf Hf O O O O O Hf Hf O O Hf O O O Cs Cs O O O Sc O Sc O Cs Sc Cs Sc O O O", "tags": "0110100111100100111001010110001111000011111110111000011100000000001110012211112111212112212221211212122112122121212112121221222211221111212221121111111111111111", "positions_angstrom": [[1.5, 6.109, 8.416], [0.545, 1.688, 11.521], [9.952, 7.871, 12.59], [9.453, 1.032, 5.089], [8.46, 9.477, 11.168], [4.208, 8.184, 6.094], [9.647, 2.476, 5.884], [7.448, 0.19, 11.517], [9.896, 8.606, 11.206], [4.221, 10.09, 10.929], [8.235, 4.673, 9.232], [3.072, 6.487, 8.282], [7.533, 4.379, 7.785], [9.694, 3.469, 12.672], [8.498, 3.562, 5.47], [2.8, 2.696, 7.408], [1.942, 1.23, 9.544], [2.822, 4.421, 11.904], [4.16, 8.971, 17.124], [9.347, 2.106, 7.447], [7.524, 4.675, 6.199], [0.244, 2.241, 12.98], [7.769, 8.031, 7.528], [5.142, 5.009, 11.13], [6.704, 9.218, 7.558], [0.0, 6.609, 8.712], [6.438, 10.401, 12.753], [3.265, 4.152, 5.324], [8.193, 6.123, 5.814], [9.105, 8.671, 5.288], [3.701, 5.728, 11.354], [7.262, 4.072, 12.31], [9.662, 0.701, 9.483], [8.413, 3.097, 11.71], [9.963, 10.041, 5.6], [0.976, 9.902, 5.081], [5.645, 8.907, 6.372], [2.952, 1.328, 8.273], [6.536, 0.67, 10.252], [4.049, 2.132, 12.957], [6.602, 5.439, 11.622], [4.219, 9.893, 15.731], [0.6, 0.665, 10.288], [3.089, 3.433, 13.202], [6.522, 6.522, 12.802], [2.338, 2.895, 5.851], [8.224, 1.534, 12.024], [3.424, 6.443, 9.898], [7.462, 5.703, 10.245], [3.351, 7.867, 7.447], [0.69, 3.065, 5.719], [9.98, 10.101, 7.222], [4.397, 5.188, 5.962], [5.205, 10.39, 9.7], [5.825, 9.102, 8.923], [3.703, 6.783, 12.574], [5.934, 4.643, 5.759], [2.359, 10.478, 5.696], [3.961, 5.355, 7.53], [3.424, 9.337, 5.274], [2.252, 0.192, 7.328], [2.692, 1.472, 5.101], [4.458, 0.77, 8.536], [8.807, 7.499, 6.421], [10.143, 7.243, 7.284], [4.354, 6.725, 5.347], [10.111, 7.614, 9.901], [9.697, 5.232, 8.917], [8.459, 3.32, 10.113], [9.003, 0.622, 8.004], [7.481, 0.161, 7.574], [4.487, 9.097, 14.315], [4.044, 5.028, 23.49], [5.194, 3.278, 23.915], [7.757, 8.484, 19.724], [5.652, 3.35, 18.618], [0.466, 6.572, 18.342], [0.379, 10.44, 18.501], [10.444, 3.287, 23.919], [1.8, 1.43, 18.28], [4.072, 10.123, 19.635], [1.759, 3.242, 20.206], [2.752, 3.285, 23.866], [0.767, 6.276, 16.458], [5.514, 5.029, 22.101], [9.819, 1.888, 18.94], [6.889, 4.968, 18.157], [5.513, 8.53, 22.099], [10.44, 10.286, 23.914], [5.527, 10.42, 18.18], [7.998, 10.285, 23.864], [8.04, 8.534, 21.907], [5.515, 1.532, 22.096], [7.16, 3.3, 20.184], [2.749, 10.282, 23.862], [0.12, 0.088, 16.61], [1.638, 6.712, 20.255], [2.793, 1.537, 21.907], [1.612, 2.828, 13.648], [2.791, 8.536, 21.902], [9.089, 7.113, 19.027], [5.191, 10.281, 23.912], [5.189, 6.779, 23.914], [9.87, 4.725, 18.873], [5.121, 6.882, 17.268], [1.379, 10.287, 22.389], [3.105, 1.527, 19.801], [8.042, 5.033, 21.909], [10.44, 6.783, 23.915], [4.349, 3.442, 20.133], [7.997, 6.787, 23.865], [6.492, 8.563, 18.199], [6.633, 3.281, 22.389], [8.106, 1.368, 19.777], [1.382, 3.287, 22.391], [1.625, 10.34, 20.294], [6.862, 6.749, 20.336], [8.044, 1.536, 21.908], [6.738, 10.329, 20.219], [8.001, 3.284, 23.866], [3.224, 5.157, 19.787], [4.042, 8.53, 23.487], [9.292, 8.534, 23.492], [8.079, 5.242, 19.669], [6.628, 6.781, 22.39], [9.295, 5.033, 23.493], [2.748, 6.786, 23.858], [4.047, 1.531, 23.49], [1.902, 5.029, 18.316], [0.718, 3.256, 18.41], [6.63, 10.282, 22.389], [0.263, 8.536, 22.102], [4.37, 4.8, 17.822], [4.05, 6.99, 19.315], [1.258, 8.527, 18.418], [4.426, 1.736, 18.255], [9.296, 1.536, 23.494], [2.79, 8.532, 19.786], [0.265, 1.54, 22.103], [2.793, 5.031, 21.905], [1.378, 6.785, 22.386], [9.12, 9.998, 19.401], [6.272, 6.922, 15.732], [0.263, 5.035, 22.1], [6.25, 2.861, 14.876], [9.004, 5.832, 14.4], [3.499, 4.252, 14.554], [10.328, 1.218, 14.14], [3.695, 6.631, 15.904], [1.238, 1.4, 15.594], [5.551, 0.252, 16.153], [4.504, 0.167, 12.75], [0.645, 9.684, 10.935], [8.282, 9.568, 14.925], [5.004, 7.057, 14.08], [1.52, 8.268, 14.275], [2.523, 5.024, 16.204], [6.918, 1.592, 18.2], [1.182, 3.272, 16.466], [2.933, 0.32, 15.416]]}, "structure_after_r2SCAN": {"cell_angstrom": [10.5, 10.5, 29.0], "elements": "O O O O O Si Si Si Si O Si Si O O O O O O O O Si Si O O Si Si O O O O Si O O Si Si O O Si O O Si Si Si Si O Si O O O O O O Si Si O O O Si O O O O O Si O O O O O Si O O Hf O Hf Hf Hf Hf O O O O O O O O O O O Hf O O O O O O O O O O O O O O Hf Hf Hf O O O O O Hf Hf Hf O O O O O Hf Hf Hf Hf Hf Hf O Hf O Hf Hf O O O O O Hf Hf O O Hf O O O Cs Cs O O O Sc O Sc O Cs Sc Cs Sc O O O", "tags": "0110100111100100111001010110001111000011111110111000011100000000001110012211112111212112212221211212122112122121212112121221222211221111212221121111111111111111", "positions_angstrom": [[1.5, 6.109, 8.416], [0.594, 1.558, 11.541], [9.965, 7.891, 12.564], [9.453, 1.032, 5.089], [8.475, 9.482, 11.114], [4.208, 8.184, 6.094], [9.647, 2.476, 5.884], [7.507, 0.227, 11.477], [9.878, 8.572, 11.151], [4.278, 10.111, 10.959], [8.305, 4.634, 9.176], [3.072, 6.487, 8.282], [7.533, 4.379, 7.785], [9.837, 3.545, 12.499], [8.498, 3.562, 5.47], [2.8, 2.696, 7.408], [1.95, 1.218, 9.543], [2.889, 4.533, 11.696], [4.503, 9.194, 17.02], [9.347, 2.106, 7.447], [7.524, 4.675, 6.199], [0.38, 2.346, 12.889], [7.769, 8.031, 7.528], [5.249, 5.07, 11.067], [6.704, 9.218, 7.558], [-0.001, 6.577, 8.688], [6.545, 10.457, 12.747], [3.265, 4.152, 5.324], [8.193, 6.123, 5.814], [9.105, 8.671, 5.288], [3.826, 5.829, 11.268], [7.354, 4.067, 12.239], [9.671, 0.703, 9.482], [8.508, 3.101, 11.634], [9.963, 10.041, 5.6], [0.976, 9.902, 5.081], [5.645, 8.907, 6.372], [2.952, 1.328, 8.273], [6.561, 0.709, 10.241], [4.258, 2.281, 12.683], [6.731, 5.445, 11.54], [4.582, 10.042, 15.57], [0.617, 0.612, 10.25], [3.278, 3.54, 12.937], [6.728, 6.552, 12.686], [2.338, 2.895, 5.851], [8.325, 1.549, 11.995], [3.498, 6.554, 9.858], [7.586, 5.695, 10.182], [3.351, 7.867, 7.447], [0.69, 3.065, 5.719], [9.98, 10.101, 7.222], [4.397, 5.188, 5.962], [5.226, 10.411, 9.697], [5.843, 9.116, 8.937], [3.869, 6.855, 12.51], [5.934, 4.643, 5.759], [2.359, 10.478, 5.696], [3.961, 5.355, 7.53], [3.424, 9.337, 5.274], [2.252, 0.192, 7.328], [2.692, 1.472, 5.101], [4.458, 0.77, 8.536], [8.807, 7.499, 6.421], [10.143, 7.243, 7.284], [4.354, 6.725, 5.347], [10.049, 7.538, 9.893], [9.767, 5.157, 8.84], [8.506, 3.271, 10.038], [9.003, 0.622, 8.004], [7.481, 0.161, 7.574], [4.722, 9.138, 14.226], [4.759, 5.243, 23.167], [5.909, 3.492, 23.592], [8.372, 8.678, 19.376], [6.377, 3.55, 18.363], [1.092, 6.824, 18.085], [1.022, 10.674, 18.236], [11.159, 3.502, 23.596], [2.446, 1.7, 17.948], [4.747, 10.422, 19.395], [2.452, 3.507, 19.898], [3.467, 3.5, 23.543], [1.139, 6.544, 16.171], [6.229, 5.243, 21.778], [10.476, 2.116, 18.674], [7.857, 4.86, 17.753], [6.228, 8.745, 21.776], [11.155, 10.501, 23.591], [6.149, 10.662, 17.914], [8.713, 10.499, 23.542], [8.755, 8.749, 21.584], [6.23, 1.746, 21.773], [7.812, 3.483, 19.919], [3.464, 10.496, 23.539], [0.748, 0.206, 16.363], [2.321, 6.921, 19.927], [3.508, 1.752, 21.584], [1.824, 2.907, 13.424], [3.506, 8.75, 21.579], [9.697, 7.327, 18.646], [5.906, 10.495, 23.588], [5.904, 6.993, 23.591], [10.649, 5.003, 18.781], [5.549, 7.151, 17.036], [2.094, 10.502, 22.066], [3.777, 1.804, 19.473], [8.757, 5.248, 21.586], [11.155, 6.998, 23.592], [5.004, 3.615, 19.855], [8.712, 7.002, 23.542], [7.059, 8.795, 17.891], [7.348, 3.496, 22.066], [8.769, 1.548, 19.468], [2.097, 3.502, 22.068], [2.297, 10.589, 19.977], [7.53, 6.923, 19.99], [8.759, 1.751, 21.585], [7.403, 10.522, 19.922], [8.716, 3.499, 23.543], [3.908, 5.373, 19.451], [4.757, 8.744, 23.164], [10.007, 8.748, 23.17], [8.781, 5.432, 19.335], [7.343, 6.995, 22.067], [10.01, 5.248, 23.17], [3.463, 7.0, 23.535], [4.762, 1.745, 23.167], [2.613, 5.25, 17.895], [1.347, 3.499, 18.147], [7.345, 10.497, 22.066], [0.978, 8.75, 21.78], [5.263, 5.17, 17.807], [4.713, 7.269, 19.115], [1.865, 8.755, 18.162], [5.09, 2.006, 17.912], [10.011, 1.751, 23.171], [3.464, 8.805, 19.431], [0.98, 1.754, 21.78], [3.508, 5.245, 21.582], [2.092, 6.999, 22.063], [9.756, 10.199, 19.093], [6.673, 7.142, 15.506], [0.978, 5.249, 21.778], [6.377, 2.987, 14.764], [9.178, 5.849, 14.39], [3.733, 4.388, 14.252], [10.505, 1.47, 14.171], [4.105, 6.735, 15.751], [1.661, 1.638, 15.35], [5.989, 0.313, 15.898], [4.63, 0.296, 12.728], [0.657, 9.609, 10.852], [8.635, 9.654, 14.765], [5.272, 7.169, 13.923], [1.768, 8.595, 13.784], [2.691, 5.293, 15.741], [7.578, 1.74, 17.896], [1.53, 3.525, 16.177], [3.436, 0.594, 15.099]]}, "run_times": ["melt and quench of 2 cells with the learned potential PET-MAD, 64 runs (160 atoms): 2,066 to 4,854 s each on 4 vCPUs (AMD EPYC, Intel Xeon).", "r²SCAN relaxation, 127 runs (160 atoms): 124 to 1,353 s each on 16 vCPUs (AMD EPYC, Intel Xeon).", "HSE06 single point, 4 runs (160 atoms): 469 to 1,361 s each on 16 vCPUs (AMD EPYC, Intel Xeon)."]}